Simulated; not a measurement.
{"formula": "LiMn2TiO6", "space_group": "P1", "property": "magnetic ground state among collinear orders", "method": {"name": "r²SCAN+U (U = 1.7 eV on Mn and 1.4 eV on Ti)", "program": "dft", "known_error": "On oxides and halides with a U in our tests, it told rightly whether a magnet has a net moment or is an antiferromagnet in 158 of 184, missed measured ordered moments by 0.3 μB on average, and gave an order to 10 of 11 that really have none. Its competing phases and elements may have used any of our builds. Put on one zero, their energies agreed within 0.13 meV per atom in nine of ten, but about one magnetic run in fifty ended in another state."}, "notes": ["The moments are spins alone, and a site's is that within a sphere whose radius is about 0.4 of its atom's shortest bond.", "A label such as Mn1 counts that element's sites, in the structure's order.", "In our tests on oxides, the gap in r²SCAN with a U missed measured ones by 0.5 eV on average, and was about as often too wide as too narrow."], "caution": "Some of these results are doubtful; see the notes after them.", "structure": {"cell": {"a": 4.897, "b": 4.997, "c": 5.248, "alpha": 64.1, "beta": 89.55, "gamma": 61.24}, "sites": [["Li", "1a", 0, 0, 0], ["Mn", "1a", 0.2227, 0.5559, 0.6395], ["Mn", "1a", 0.7334, 0.543, 0.1505], ["Ti", "1a", 0.5187, 0.9612, 0.5451], ["O", "1a", 0.1495, 0.0235, 0.3754], ["O", "1a", 0.3307, 0.0944, 0.8357], ["O", "1a", 0.4658, 0.4118, 0.3772], ["O", "1a", 0.5899, 0.481, 0.8477], ["O", "1a", 0.8339, 0.7238, 0.3716], ["O", "1a", 0.9413, 0.7207, 0.854]], "relaxed_in": "r²SCAN+U (U = 1.7 eV on Mn and 1.4 eV on Ti)", "starting_structure": "a calculated one from the Alexandria database"}, "values": {"magnetic_order": "ferromagnetic", "kind_of_order_is_decided_in_this_method": true, "net_moment_μB_per_formula_unit": 7.0, "magnetisation_T": 0.83, "site_moments_μB": {"Mn1": 2.68, "Mn2": 3.34, "Ti": 0.05, "O5": -0.03, "O6": -0.04}, "list_of_orders": [{"order": "parallel spins", "energy_meV_per_magnetic_atom": 0}, {"order": "spins opposed in 2/3 of the Mn1–Mn2 pairs at 3.57 Å, none at 3.64 Å, all at 3.78 Å and none at 3.89 Å", "energy_meV_per_magnetic_atom": 7.1}, {"order": "spins opposed in 1/3 of the Mn1–Mn2 pairs at 3.57 Å, all at 3.64 Å, all at 3.78 Å and none at 3.89 Å", "energy_meV_per_magnetic_atom": 7.3}, {"order": "spins opposed in none of the Mn1–Mn2 pairs at 3.57 Å, none at 3.64 Å, all at 3.78 Å and all at 3.89 Å", "energy_meV_per_magnetic_atom": 11.2}, {"order": "spins opposed in 1/3 of the Mn1–Mn2 pairs at 3.57 Å, all at 3.64 Å, all at 3.78 Å and all at 3.89 Å", "energy_meV_per_magnetic_atom": 18.0}]}, "ground_state": {"method": "r²SCAN+U", "program": "dft", "energy_above_hull_meV_per_atom": 54}, "notes_on_the_results": {"notes": ["By their coarse meshes of k-points, the list's energies can be several meV off.", "The pairs that O bridges at over 140° are Mn–O–Mn at 3.64 Å (143°) and 3.89 Å (143°).", "This is the lowest state found from 21 collinear starts. The list's distances and energies, per Mn, are from rougher runs with fewer k-points, on the structure relaxed from parallel spins. With the two compared states relaxed and with the full k-points, the best other state (spins opposed in none of the pairs at 3.57 Å, none at 3.64 Å, all at 3.78 Å and all at 3.89 Å) lies 6.7 meV per Mn higher. The gap depends on the magnetic order: on the k-points of the final runs in r²SCAN+U, an order with opposed spins at +6.7 meV per Mn has a gap about 0.6 eV wider than the given order's. The list leaves out further states, from +12.9 up.", "The electrons with a U may settle in several states, and this is the lowest that a search found in this cell."]}}